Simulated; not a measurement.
{"formula": "RbNaCd3O4", "space_group": "Cm", "property": "electric field gradients and quadrupole couplings", "method": {"name": "r²SCAN", "program": "dft", "known_error": "In our tests on 74 crystals, 83 quadrupole couplings of various elements lay typically 10% from the measured ones, and within 25% four times in five, though small ones can be far off."}, "notes": ["The gradients are for atoms at rest. Vzz is the tensor's principal value of largest size. A coupling is the size of eQVzz/h, for the isotope's tabulated quadrupole moment Q (Stone, IAEA, INDC(NDS)-0833, 2021). A site's number counts its element's sites in the structure's order.", "The remaining notes are on the crystal's structure and ground state.", "The gap of an oxide of Zn, Cd, In or tetravalent Sn in r²SCAN is often half the real one."], "caution": "Some of these results are doubtful; see the notes after them.", "structure": {"cell": {"a": 12.974, "b": 3.678, "c": 9.089, "beta": 135.02}, "sites": [["Rb", "2a", 0, 0, 0], ["Na", "2a", 0.186, 0, 0.5529], ["Cd", "2a", 0.3842, 0, 0.2009], ["Cd", "2a", 0.6359, 0, 0.8132], ["Cd", "2a", 0.813, 0, 0.4487], ["O", "2a", 0.2432, 0, 0.8511], ["O", "2a", 0.4084, 0, 0.6403], ["O", "2a", 0.6025, 0, 0.3507], ["O", "2a", 0.773, 0, 0.1717]], "relaxed_in": "r²SCAN", "starting_structure": "a calculated one from the Materials Project"}, "values": {"sites": {"Rb": {"Vzz_1e21_V_per_m2": -1.87, "asymmetry": 0.96, "isotope": "87Rb", "quadrupole_coupling_size_MHz": 6.05, "highest_NQR_line_MHz": 3.46}, "Na": {"Vzz_1e21_V_per_m2": 1.75, "asymmetry": 0.43, "Vzz_axis": "towards a neighbouring O", "isotope": "23Na", "quadrupole_coupling_size_MHz": 4.41, "highest_NQR_line_MHz": 2.27}, "Cd1": {"Vzz_1e21_V_per_m2": -11.3, "asymmetry": 0.9}, "Cd2": {"Vzz_1e21_V_per_m2": 16.2, "asymmetry": 0.17}, "Cd3": {"Vzz_1e21_V_per_m2": 4.3, "asymmetry": 0.53}, "O1": {"Vzz_1e21_V_per_m2": 3.81, "asymmetry": 0.59, "isotope": "17O", "quadrupole_coupling_size_MHz": 2.36, "highest_NQR_line_MHz": 0.667}, "O2": {"Vzz_1e21_V_per_m2": -3.32, "asymmetry": 0.16, "isotope": "17O", "quadrupole_coupling_size_MHz": 2.06, "highest_NQR_line_MHz": 0.614}, "O3": {"Vzz_1e21_V_per_m2": 10.4, "asymmetry": 0.16, "isotope": "17O", "quadrupole_coupling_size_MHz": 6.45, "highest_NQR_line_MHz": 1.93}, "O4": {"Vzz_1e21_V_per_m2": -3.22, "asymmetry": 0.52, "isotope": "17O", "quadrupole_coupling_size_MHz": 1.99, "highest_NQR_line_MHz": 0.571}}}, "ground_state": {"method": "r²SCAN", "program": "dft", "energy_above_hull_meV_per_atom": 7, "magnetic_order": "none"}, "notes_on_the_results": {"notes": ["Where the asymmetry is near 1, Vzz's sign and axis say little."]}, "run_times": {"this_property": ["r²SCAN single point with electric field gradients (9 atoms, 300 k-points): 24 s on 4 vCPUs (AMD EPYC)."]}}